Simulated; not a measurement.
{"formula": "CrV4S8", "space_group": "P6_3/mmc", "property": "refractive index and optical absorption", "method": {"name": "r²SCAN by independent particles, moved to HSE06's gap, without excitons, local fields, phonons or spin–orbit coupling", "program": "dft", "known_error": "We have no test on magnets, and in our tests on 54 other crystals with direct gaps over 1.2 eV, it missed the refractive index measured below the gap by 3% on average."}, "notes": ["HSE06 can open a false gap in a magnetic chalcogenide, pnictide or intermetallic compound of V, Cr, Fe, Co or Ni that is really a metal, or make a real gap far too wide: in one of our tests three times the measured one.", "The onsets share the error of HSE06's gap. In our tests on 44 magnetic insulators of 3d metals, HSE06 missed the measured gap, mostly an edge of absorption, by 0.7 eV on average, and was usually too wide.", "The remaining notes are on the crystal's structure and ground state.", "r²SCAN can choose the wrong magnetic order, or give one to a crystal that really has none."], "caution": "Some of these results are doubtful; see the notes after them.", "structure": {"cell": {"a": 6.43, "c": 11.896}, "sites": [["Cr", "2a", 0, 0, 0], ["V", "2b", 0, 0, 0.25], ["V", "6h", 0.4925, 0.985, 0.25], ["S", "4f", "1/3", "2/3", 0.1242], ["S", "12k", 0.1662, 0.3324, 0.6277]], "relaxed_in": "r²SCAN", "starting_structure": "a guess, made by putting other elements into another crystal's structure, and relaxing or resizing it with learned potentials"}, "values": {"refractive_index_at_long_wavelengths": 4.27, "electronic_permittivity": 18.3, "refractive_index_at_589_nm": 3.56, "refractive_index_at_589_nm_by_polarisation": {"across c": 3.76, "along c": 3.12}, "birefringence_at_long_wavelengths": 0.773, "birefringence_at_589_nm": 0.763, "abbe_number": null, "onset_of_direct_absorption_at_1_per_μm_eV": 0.97, "onset_above_band_gap_eV": 0.01, "onset_of_direct_absorption_at_10_per_μm_eV": 1.06, "direct_absorption_at_589_nm_per_μm": 36, "efficiency_of_an_ideal_solar_cell_0.5_μm_thick_by_direct_absorption_percent": 30.8}, "ground_state": {"method": "r²SCAN", "program": "dft", "energy_above_hull_meV_per_atom": 44, "magnetic_order": "antiferromagnetic"}, "notes_on_the_results": {"notes": ["Every transition is moved up by 0.65 eV, which makes the least direct gap 0.96 eV, as in HSE06. That is also its band gap.", "The transition across r²SCAN's least direct gap is weak: its Kane energy 2|p|²/m is 0.13 eV, as a mean over polarisations (0.20 across c and 0.00 along c). The first transition at that point whose mean Kane energy is 1 eV or more lies 1.70 eV higher. But absorption is strong just above that gap, so the transition across the least direct gap doesn't describe the edge.", "The polarisations' onsets lie close together: their spread, from where one reaches 1 per μm to where all do, is 0.07 eV.", "Up to 8 eV, the mean ε₂, smoothed, has peaks of 19 at 1.4 eV and 13 at 4.8 eV.", "Light of 589 nm lies above the direct gap, so the index there is the real part of a complex one, which we haven't tested and which can change fast with the wavelength. The mean index rises by 0.1367 from 656 to 486 nm, for an Abbe number of 18.8, which doesn't count, since the crystal absorbs at or near those wavelengths.", "Sunlight (AM1.5G) offers 50.5 mA/cm² above the band gap of 0.96 eV, of which a film 500 nm thick on a mirror, with no reflection at its front, absorbs 50.0. With only the radiative loss of a perfect absorber with that gap, a film's efficiency would be 30.8%. That is as uncertain as the absorption near the edge.", "The shift exceeds the gap that it corrects, so the strength of the absorption near the edge is uncertain. Where that absorption is strong, the index is uncertain too, even at long wavelengths. In a magnet one shift for all transitions is crude, and those within an ion's own shell, which colour many such crystals, are missing. Its magnetic order, with its orbitals, has less symmetry than the given structure, and so adds to any difference between polarisations. Domains, or warmth, would average that part out.", "The order of its spins splits polarisations that the given structure makes alike, so the spread of the onsets is unsure, and the birefringence may owe something to that order.", "The remaining notes are on the crystal's structure and ground state.", "In its magnetic order, a distortion shifts atoms by up to 0.03 Å, which is averaged out in the structure that is given.", "Calculated moments can open a gap as narrow as this crystal's in one that is really a metal, as r²SCAN's do in TaSe₂, though a real gap may also be wider."]}, "run_times": {"this_property": ["HSE06 single point with band energies, 2 runs (52 atoms, 8 k-points, bands at 4 k-points, spin-polarised): 2.7 to 5.0 min each on 32 vCPUs (AMD EPYC).", "PBEsol+U single point, 4 runs (52 atoms, 4 k-points, spin-polarised): 28 to 35 s each on 4 vCPUs (AMD EPYC), summing to 2.1 min.", "PBEsol+U search for the lowest filling of the orbitals (52 atoms, 4 k-points, spin-polarised, light settings): 2.7 min on 16 vCPUs (AMD EPYC).", "PBEsol+U single point, with its SCF unconverged, 2 runs (52 atoms, 4 k-points, spin-polarised): 3.7 to 5.7 min each on 4 vCPUs (AMD EPYC).", "PBEsol+U single point (52 atoms, 4 k-points, spin-polarised): 4.7 min on 16 vCPUs (AMD EPYC).", "PBEsol+U single point (52 atoms, 4 k-points, spin-polarised): 1.8 min on 4 vCPUs (AMD EPYC).", "HSE06 single point with band energies (52 atoms, 8 k-points, bands at 4 k-points, spin-polarised): 31 min on 32 vCPUs (AMD EPYC).", "r²SCAN single point with independent-particle optics (52 atoms, 160 k-points, 272 empty bands, spin-polarised): 2.0 h on 32 vCPUs (AMD EPYC).", "r²SCAN single point with independent-particle optics (52 atoms, 160 k-points, 1 k-point for the optics, 161 empty bands, spin-polarised): 14 min on 16 vCPUs (AMD EPYC).", "Together these used 91 vCPU-hours."]}}